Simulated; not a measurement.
{"formula": "ZnRhTeO6", "space_group": "P-31c", "property": "magnetic ground state among collinear orders", "method": {"name": "r²SCAN", "program": "dft", "known_error": "On oxides and halides that come out as metals without a U in our tests, it told rightly whether a magnet has a net moment or is an antiferromagnet in 25 of 44, and gave moments to 32 of 38 that have no magnetic order. Its competing phases and elements may have used one too. Put on one zero, their energies agreed within 0.13 meV per atom in nine of ten, but about one magnetic run in fifty ended in another state."}, "notes": ["The moments are spins alone, and a site's is that within a sphere whose radius is about 0.4 of its atom's shortest bond. That holds only a third to three quarters of a 4d or 5d ion's spin.", "The values with spin–orbit coupling rest on a further run, with no atom moved and the spins started along c. All the others leave it out.", "Without a U, r²SCAN can turn an insulating oxide or halide with moments into a metal.", "The magnetic orders were compared without spin–orbit coupling, which is strong on Rh, and can change which is lowest.", "r²SCAN can give a metal moments that are too large, or that the real one lacks, and can choose the wrong order."], "caution": "Some of these results are doubtful; see the notes after them.", "values": {"magnetic_order": "ferromagnetic", "kind_of_order_is_decided_in_this_method": true, "net_moment_μB_per_formula_unit": 1.0, "magnetisation_T": 0.12, "site_moments_μB": {"Rh": 0.45, "O": 0.07}, "spin_polarisation_at_fermi_level_percent": -100, "whole_band_gap_of_the_insulating_spin_eV": 2.34, "with_spin_orbit": {"sizes_of_spin_moments_μB": {"Rh": 0.44}, "net_spin_moment_μB_per_formula_unit": 0.98}, "without_it_on_the_same_k_points": {"sizes_of_spin_moments_μB": {"Rh": 0.45}, "net_spin_moment_μB_per_formula_unit": 1.0}, "list_of_orders": [{"order": "parallel spins", "energy_meV_per_magnetic_atom": 0}, {"order": "spins opposed in none of the Rh–Rh pairs at 5.11 Å and half at 5.32 Å", "energy_meV_per_magnetic_atom": 5.7}, {"order": "spins opposed in none of the Rh–Rh pairs at 5.11 Å and all at 5.32 Å", "energy_meV_per_magnetic_atom": 9.6}, {"order": "spins opposed in 2/3 of the Rh–Rh pairs at 5.11 Å and 1/3 at 5.32 Å", "energy_meV_per_magnetic_atom": 31}]}, "structure": {"cell": {"a": 5.108, "c": 8.853}, "sites": [["Zn", "2b", 0, 0, 0], ["Rh", "2c", "1/3", "2/3", 0.25], ["Te", "2d", "2/3", "1/3", 0.25], ["O", "12i", 0.006, 0.3525, 0.6319]], "relaxed_in": "r²SCAN", "starting_structure": "a calculated one from the Alexandria database"}, "ground_state": {"method": "r²SCAN", "program": "dft", "energy_above_hull_meV_per_atom": 60}, "notes_on_the_results": {"notes": ["By their coarse meshes of k-points, the list's energies can be several meV off.", "The polarisation is averaged over about 0.1 eV, and is negative since it favours the minority spin.", "This is the lowest state found from 15 collinear starts. The list's distances and energies, per Rh, are from rougher runs with fewer k-points, on one structure close to the final one. With the two compared states relaxed and with the full k-points, the best other state lies 5.8 meV per Rh higher. The list leaves out further states, from +35 up.", "It is a half-metal, with its gap in the majority spin."]}}